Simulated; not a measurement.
{"material": "amorphous La₅₁Hf₄₉ oxynitride with 12% N", "family": "amorphous high-κ oxides", "design": {"base": "Hf", "second": "La", "second_percent": 51, "third": null, "third_percent": 0, "fourth": null, "fourth_percent": 0, "nitrogen": 12}, "nominal_atomic_percent": {"Hf": 18.52, "La": 19.27, "N": 7.47, "O": 54.75}, "method": "One cell of this glass, which learned potentials quenched from the melt and DFT then relaxed. One cell's values scatter about the glass's. Springs kept the hot anions from pairing. So fast a quench leaves more disorder than a real glass has, and the composition may really crystallise or unmix. VASP then calculated the cells in r²SCAN+rVV10 at one k-point, without spin. A cell counts as relaxed if no force is over 0.15 eV/Å. A learned potential proposes how the ions follow a strain or a field, and directions in which it slides are pinned. That can leave one cell's modulus a fifth too high. The moduli are Voigt's averages, an upper bound. Neighbours are counted within 1.32 times the cation's usual distance to its three nearest anions, and their means are over the cations. The mean bond length averages each kind of bond's median. The formation energy is from the elements' crystals and molecules, whose runs had their own cutoff and k-meshes, with no correction. The electrons' responses are plain r²SCAN's. The spectrum is of independent electrons on a finer mesh, with the empty bands raised by HSE06's shift. Tauc's line is fitted where α is 30,000 to 200,000 per cm, and no gap is given where it ends well below the cells' lowest transitions. The index is at 633 nm, from ε∞ in a finite field, with that spectrum's dispersion.", "check_against_measurements": {"summary": "Against measurements on dense films and bulk glasses of oxides and oxynitrides, this method's mean error, and its root-mean-square error in a change, were: density 1% low and 5% (45 cases); Young's modulus 18% low and 21% (29 cases); index 1% high and 3% (34 cases); dielectric constant κ 3% low and 37% (76 cases); Tauc gap 13% low and 23% (31 cases, and 1 with no value). Over amorphous materials of all sorts, they were 1% high and 2% for 50 bond lengths, and 1% high and 13% for 53 coordination numbers. No formation energy or thermal conductivity was compared.", "properties": {"density": {"bar": "met", "least_change_taken_as_resolved": "12%"}, "Young's modulus": {"bar": "missed, with an error in a change of 21% (23% among films), against a bar of 11% and 64% for predicting no change", "least_change_taken_as_resolved": "26%"}, "refractive index": {"bar": "missed, with an error in a change of 4.1% among films, against a bar of 3.5% and 19% for predicting no change", "least_change_taken_as_resolved": "7%"}, "dielectric constant κ": {"bar": "missed, with an error in a change of 37% (45% among films), against a bar of 15% and 90% for predicting no change", "least_change_taken_as_resolved": "57%"}, "Tauc gap": {"bar": "missed, with an error in a change of 23%, against a bar of 9% and 39% for predicting no change", "least_change_taken_as_resolved": "26%"}, "mean bond length": {"bar": "missed, with an error in a change of 2.7% among films, against a bar of 2% and 22% for predicting no change", "least_change_taken_as_resolved": "4%"}, "mean coordination number": {"bar": "missed, with an error in a change of 13% (15% among films), against a bar of 10% and 69% for predicting no change", "least_change_taken_as_resolved": "17%"}}}, "known_limit": "In the comparison with measurements, five of nine films with much La or Zr had a calculated κ of 1.6 to 1.8 times the measured one, though two of LaLuO₃ had a third too little. So a rise in κ that comes from adding either may not be real.", "atoms_in_the_cell": {"Hf": 19, "La": 20, "N": 8, "O": 56}, "density_g_per_cm3": 7.807, "youngs_modulus_gpa": 110.936, "mean_coordination": 6.538, "mean_bond_length_angstrom": 2.326, "formation_energy_ev_per_atom": -3.462, "bulk_modulus_gpa": 97.047, "shear_modulus_gpa": 42.359, "failures": [], "structure_from_the_learned_potential": {"cubic_cell_side_angstrom": 11.559, "positions_angstrom": {"Hf": [[0.066, 0.458, 3.24], [4.203, 7.59, 5.68], [9.655, 9.016, 3.377], [10.406, 10.293, 0.1], [10.151, 3.016, 6.045], [2.388, 6.236, 7.975], [6.178, 1.869, 5.242], [7.26, 6.346, 2.899], [7.38, 8.686, 6.596], [8.11, 5.357, 8.869], [4.431, 4.028, 3.34], [10.663, 11.199, 8.024], [9.383, 4.027, 0.005], [7.783, 10.176, 9.595], [5.214, 10.965, 6.8], [3.549, 7.003, 2.452], [2.643, 10.135, 0.647], [4.831, 4.615, 8.789], [11.496, 3.991, 8.59]], "La": [[8.324, 7.682, 0.159], [8.148, 2.047, 8.638], [10.149, 6.621, 6.013], [5.951, 9.436, 3.317], [8.838, 3.424, 3.147], [0.526, 1.366, 10.777], [1.394, 9.378, 4.916], [6.655, 5.22, 5.805], [6.199, 4.069, 0.476], [0.035, 7.523, 9.98], [4.526, 0.799, 10.322], [11.209, 6.223, 2.142], [2.345, 4.704, 11.51], [4.873, 8.017, 9.631], [2.709, 1.916, 6.387], [7.432, 0.524, 1.421], [3.467, 0.807, 2.968], [8.742, 11.547, 5.248], [1.62, 4.94, 4.958], [2.26, 10.186, 8.475]], "N": [[8.197, 5.534, 1.322], [9.913, 1.21, 7.053], [0.399, 5.912, 8.224], [9.534, 4.232, 7.651], [4.525, 0.638, 5.175], [6.21, 9.562, 8.108], [6.174, 7.647, 5.226], [8.148, 2.668, 1.016]], "O": [[2.65, 0.737, 0.197], [1.424, 3.359, 9.92], [1.674, 10.746, 2.412], [8.824, 10.166, 7.747], [6.69, 10.308, 5.432], [10.415, 8.638, 1.399], [4.097, 5.132, 1.595], [3.442, 5.779, 9.816], [7.988, 8.201, 2.576], [3.671, 9.491, 6.48], [8.4, 10.392, 0.219], [8.542, 10.674, 3.056], [11.236, 7.744, 4.107], [6.433, 4.508, 3.293], [5.56, 7.321, 2.218], [5.069, 3.484, 5.309], [9.443, 5.923, 10.288], [1.544, 0.633, 4.628], [10.924, 10.486, 4.181], [0.327, 9.814, 7.075], [4.562, 6.589, 7.471], [8.087, 6.845, 7.377], [10.388, 3.013, 10.111], [3.211, 4.284, 7.508], [10.922, 0.354, 1.277], [6.574, 4.122, 7.852], [2.727, 3.131, 4.025], [6.226, 5.939, 9.78], [0.561, 3.196, 6.817], [4.731, 3.237, 10.224], [10.043, 11.559, 9.936], [3.721, 10.119, 10.416], [2.9, 8.153, 0.969], [9.021, 8.774, 5.315], [7.232, 1.316, 3.658], [4.576, 10.706, 1.702], [10.876, 4.644, 4.783], [6.906, 0.393, 10.036], [7.779, 3.806, 10.173], [0.85, 9.996, 11.021], [9.69, 8.902, 10.147], [0.898, 0.508, 8.637], [6.693, 0.977, 6.967], [3.899, 0.453, 8.047], [8.114, 3.033, 5.483], [4.017, 5.87, 4.358], [6.742, 8.774, 10.612], [2.122, 7.037, 6.089], [8.528, 5.893, 4.412], [10.359, 1.765, 4.143], [3.542, 8.507, 3.884], [4.876, 2.522, 2.044], [2.243, 7.956, 9.001], [0.611, 6.126, 0.054], [1.78, 5.928, 2.79], [10.716, 4.022, 1.524]]}}, "structure_relaxed_by_dft": {"cubic_cell_side_angstrom": 11.514, "positions_angstrom": {"Hf": [[0.097, 0.48, 3.232], [4.196, 7.562, 5.648], [9.633, 8.975, 3.364], [10.335, 10.256, 0.113], [10.126, 2.996, 5.999], [2.376, 6.223, 7.932], [6.19, 1.887, 5.24], [7.25, 6.308, 2.92], [7.361, 8.655, 6.587], [8.079, 5.334, 8.836], [4.427, 3.997, 3.317], [10.612, 11.134, 8.001], [9.36, 4.006, 0.004], [7.741, 10.147, 9.573], [5.197, 10.929, 6.785], [3.559, 6.988, 2.424], [2.623, 10.102, 0.638], [4.801, 4.617, 8.769], [11.452, 3.993, 8.542]], "La": [[8.27, 7.637, 0.15], [8.15, 2.016, 8.656], [10.139, 6.587, 6.027], [5.991, 9.408, 3.289], [8.798, 3.387, 3.126], [0.482, 1.376, 10.748], [1.406, 9.357, 4.887], [6.631, 5.199, 5.799], [6.171, 4.079, 0.467], [0.029, 7.535, 9.933], [4.501, 0.839, 10.322], [11.129, 6.166, 2.136], [2.306, 4.693, 11.508], [4.829, 7.988, 9.629], [2.726, 1.932, 6.384], [7.31, 0.534, 1.405], [3.473, 0.79, 2.969], [8.714, 11.478, 5.241], [1.618, 4.925, 4.892], [2.251, 10.174, 8.457]], "N": [[8.253, 5.494, 1.353], [9.89, 1.203, 7.026], [0.376, 5.923, 8.14], [9.497, 4.241, 7.606], [4.526, 0.644, 5.159], [6.172, 9.518, 8.094], [6.174, 7.595, 5.159], [8.112, 2.635, 0.988]], "O": [[2.599, 0.75, 0.235], [1.397, 3.368, 9.889], [1.67, 10.685, 2.423], [8.762, 10.137, 7.688], [6.647, 10.25, 5.422], [10.377, 8.595, 1.377], [4.101, 5.098, 1.576], [3.406, 5.766, 9.787], [7.997, 8.129, 2.553], [3.659, 9.458, 6.451], [8.345, 10.34, 0.238], [8.426, 10.58, 3.059], [11.205, 7.708, 4.081], [6.427, 4.464, 3.277], [5.569, 7.28, 2.176], [5.019, 3.465, 5.3], [9.419, 5.898, 10.247], [1.55, 0.605, 4.648], [10.858, 10.471, 4.137], [0.322, 9.76, 7.049], [4.562, 6.546, 7.436], [8.046, 6.826, 7.367], [10.319, 2.979, 10.026], [3.183, 4.271, 7.481], [10.875, 0.336, 1.284], [6.545, 4.108, 7.842], [2.711, 3.102, 3.946], [6.196, 5.914, 9.796], [0.565, 3.194, 6.778], [4.695, 3.245, 10.213], [9.927, 0.009, 9.891], [3.701, 10.113, 10.382], [2.931, 8.125, 0.921], [8.996, 8.745, 5.299], [7.213, 1.312, 3.647], [4.588, 10.68, 1.679], [10.846, 4.611, 4.727], [6.856, 0.41, 10.051], [7.753, 3.793, 10.146], [0.831, 9.971, 10.962], [9.614, 8.89, 10.072], [0.869, 0.512, 8.62], [6.688, 0.961, 6.955], [3.884, 0.481, 8.026], [8.069, 3.022, 5.48], [4.01, 5.841, 4.315], [6.689, 8.765, 10.598], [2.131, 7.007, 6.034], [8.518, 5.855, 4.419], [10.324, 1.759, 4.145], [3.531, 8.48, 3.857], [4.893, 2.484, 2.016], [2.249, 7.936, 8.955], [0.573, 6.128, 0.042], [1.787, 5.904, 2.721], [10.741, 3.922, 1.474]]}}, "run_times": ["melt and quench on the learned potential PET-MAD-S 1.6 (with VASP's single points, to correct its pressure), 6 runs (98 to 103 atoms): 4,439 to 13,623 s each on 4 vCPUs (AMD EPYC, Intel Xeon).", "r²SCAN+rVV10 relaxation in VASP, 6 runs (98 to 103 atoms): 853 to 8,049 s each on 16 vCPUs (AMD EPYC, Intel Xeon).", "r²SCAN response to a field in VASP, 4 runs (98 to 103 atoms): 2,945 to 4,804 s each on 16 vCPUs (AMD EPYC, Intel Xeon).", "r²SCAN+rVV10 force constants in VASP, 4 runs (98 to 103 atoms): 952 to 2,969 s each on 16 vCPUs (AMD EPYC).", "r²SCAN+rVV10 elastic constants in VASP, 6 runs (98 to 103 atoms): 1,770 to 2,801 s each on 16 vCPUs (AMD EPYC, Intel Xeon).", "HSE06 levels in VASP, 4 runs (98 to 103 atoms): 501 to 574 s each on 16 vCPUs (AMD EPYC, Intel Xeon).", "r²SCAN optical spectrum in VASP, 4 runs (98 to 103 atoms): 952 to 1,509 s each on 16 vCPUs (AMD EPYC, Intel Xeon).", "r²SCAN response to a field in VASP (again, by damped steps, as the Born charges had missed their sum rule) (103 atoms): 4,392 s on 16 vCPUs (AMD EPYC)."]}